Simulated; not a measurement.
{"formula": "ZnSe2O5", "space_group": "Pbcn", "property": "point defect", "of": {"defect": "Ho on Zn's site"}, "method": {"name": "HSE06 supercell at one k-point, with the atoms held where r²SCAN left them after a search in PBEsol, and corrected for its size, with the 4f electrons of Ho held in the core, as many as Ho³⁺ has", "program": "VASP 6.6.1, with our DFT code for the band gap and the permittivities, and pydefect 0.10.1 for the correction", "known_error": "This sort of defect wasn't checked systematically, but donors' levels deeper than 0.1 eV were 0.3 eV from measured ones on average, and anion vacancies' 0.5 eV; any level at which the 4f shell of Ho gains or loses an electron is missing, and so is any charge that needs one."}, "notes": ["Charges from +1 to −1 were calculated, in a supercell of 128 atoms whose images lie 12.5 Å apart. There, at one mean-value k-point, away from Γ, VASP relaxed twelve defect structures with PBEsol, and then, with r²SCAN, the best at each charge that the defect held. A relaxation stops, often at its first step in the second functional, once it is predicted to gain under 4 meV more in the first or 8 meV in the second, and that gain is counted. One that runs out of steps may have up to 50 meV left. The size correction (after Kumagai and Oba) uses a static permittivity of 9.5 to 15.0 by axis.", "The 4f electrons of Ho are held in the core, so any band edge, level or trapping that they would bring is left out.", "This Ho has its usual valence at a charge of +1, so at −1 the last electrons may be trapped on the host's atoms beside it. Only the nearest neighbours are listed, so longer bonds may be left out.", "The remaining notes are on the crystal's structure and ground state.", "The gap in r²SCAN is typically 20 to 30% too narrow, by our tests."], "caution": "Some of these results are doubtful; see the notes after them.", "structure": {"cell": {"a": 6.801, "b": 10.436, "c": 6.055}, "sites": [["Zn", "4c", 0, 0.0597, 0.25], ["Se", "8d", 0.1319, 0.3453, 0.0296], ["O", "4c", 0, 0.4309, 0.25], ["O", "8d", 0.1579, 0.0668, 0.5448], ["O", "8d", 0.1951, 0.2097, 0.1569]], "relaxed_in": "r²SCAN", "starting_structure": "a calculated one from the Materials Project"}, "values": {"host_band_gap_eV": 4.41, "stable_charges": null, "transition_levels": [{"charges": "+1/-1", "above_valence_band_eV": null, "below_conduction_band_eV": null}]}, "ground_state": {"method": "r²SCAN", "program": "our DFT code", "energy_above_hull_meV_per_atom": 0, "magnetic_order": "none"}, "notes_on_the_results": {"notes": ["VASP then ran HSE06 on three of the defect's structures and on the perfect cell, with the atoms held. Those are the states that were stable in r²SCAN or might become so, and the hybrid hasn't tested any other charge. The valence-band top is the perfect cell's highest level, moved by r²SCAN's step from its k-point to the true top, and the gap of 4.4 eV is HSE06's by our DFT code.", "The study in r²SCAN has these doubts. At a charge of −1, but for the move of the conduction-band bottom to HSE06's, electrons are bound hardly more deeply than in the perfect crystal, if at all, and may lie on the host. So that charge isn't counted. Whether a charge more negative than +1 is stable isn't known, since that turns on an energy that this method can't give. The hybrid ran only on its structures, so a level beside a charge of −1 isn't settled here either.", "As the Fermi level rises through the gap, the defect's charge seems to go from +1 to −1. (+1/−1) isn't settled, and came out 3.08 eV above the valence-band top and 1.33 eV below the conduction-band bottom. It takes more than one electron at once (negative U), and there the charge 0 lies 0.42 eV higher.", "Counting from the valence-band top, the study from r²SCAN's energies, in the same gap, has (+1/−1) at 2.94 eV. Not all of that study's levels are settled.", "At a charge of +1, it has 6 O at 2.20 to 2.23 Å, where Zn had 6 O at 2.08 to 2.13 Å. At a charge of −1, it has 6 O at 2.16 to 2.30 Å, where Zn had 6 O at 2.08 to 2.13 Å, and one O atom has moved 1.0 Å away from the defect's site.", "HSE06 often makes so wide a gap too narrow, by a few tenths of an eV or, in the widest, by over 2 eV, so levels may lie further from one edge or both than is given, and one just inside the true gap may be missed."]}, "run_times": {"this_property": ["Our DFT code, r²SCAN single point (32 atoms, 24 k-points): 18 s on 4 vCPUs (AMD EPYC).", "Our DFT code, HSE06 single point with band energies (32 atoms, 18 k-points, bands at 1 k-point): 2.3 min on 16 vCPUs (AMD EPYC).", "Our DFT code, r²SCAN single point with band energies (32 atoms, 75 k-points, bands at 4 k-points): 12 s on 16 vCPUs (AMD EPYC).", "Our DFT code, r²SCAN DFPT Γ-point phonons, permittivity and Born charges with their ground state (32 atoms, 24 k-points, further k-points of its own for the field's response): 1.7 min on 16 vCPUs (AMD EPYC).", "pydefect, finite-size charge corrections, 13 runs: 2 to 3 s each on 4 vCPUs (AMD EPYC), summing to 35 s.", "Its runs, timed or not, include those on the perfect crystal, and the semilocal search for the defect's structures."]}}